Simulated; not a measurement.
{"formula": "HgCr2S4", "space_group": "Fd-3m", "property": "the optical frequencies, with the atoms that move in each", "method": {"name": "lattice dynamics at Γ, starting from the crystal as relaxed in r²SCANh", "program": "our DFT code", "run_in": "r²SCANh", "as_run": ["Our DFT code calculated the vibrations at Γ from displacements in r²SCANh, for the relaxed crystal, in its magnetic order. The force constants come from a coarser k-mesh than usual, on which soft polar vibrations come out too soft."], "in_general": "The harmonic frequencies at the zone centre of the primitive cell are calculated in the ground state's own method and magnetic order, for a metal or an insulator. They leave out the longitudinal shift, anharmonicity and the rest of the zone, so they can't show that a crystal is stable. Against 15 or more crystals' measurements, r²SCAN's and HSE06's highest frequency was typically 2 or 3% off, more if soft. Our DFT code gives the force constants, or VASP the forces on displaced atoms, from which our own scripts take them. The scripts impose the crystal's symmetry and the acoustic sum rule, and find the modes."}, "notes": ["Our DFT code calculated the vibrations at Γ from displacements in r²SCANh, for the relaxed crystal, in its magnetic order. The force constants come from a coarser k-mesh than usual, on which soft polar vibrations come out too soft."], "structure": {"origin_choice": 2, "cell": {"a": 10.289}, "sites": [["Hg", "8a", 0.125, 0.125, 0.125], ["Cr", "16d", 0.5, 0.5, 0.5], ["S", "32e", 0.2656, 0.2656, 0.2656]], "relaxed_in": "r²SCANh", "starting_structure": "a calculated one from the Materials Project"}, "values": {"lowest_optical_vibration_at_Γ_in_cm⁻¹": 66, "highest_vibration_at_Γ_without_the_longitudinal_shift_in_cm⁻¹": 390}, "notes_on_the_results": {"notes": ["Optical vibrations at Γ in cm⁻¹, each with the element that has the largest share of its kinetic energy: 66 (×3, 97% Hg), 75 (×3, 47% Hg), 134 (×3, 55% Cr), 210 (×2, 77% Cr), 238 (×3, 61% Cr), 239 (×3, 100% S), 258 (×2, 100% S), 272 (×3, 99% S), 297 (×2, 77% S), 303 (×3, 55% S), 308 (87% Cr), 323 (×3, 51% Cr), 336 (×3, 98% S), 366 (×3, 62% S), 383 (87% S), 390 (100% S). In a polar crystal these are the transverse frequencies.", "Each element's frequency in cm⁻¹, if one of its atoms moved in every primitive cell, all in step, with the other atoms held, as a root mean square over sites and directions: Hg 82, Cr 256 and S 284. The root mean square of all the frequencies at Γ, with the three acoustic ones as zero, is 257 cm⁻¹."]}, "run_times": {"this_calculation": ["Our DFT code, r²SCANh finite-difference Γ-point phonons with their ground state (14 atoms, 16 k-points, spin-polarised): 2.7 min on 32 vCPUs (AMD EPYC)."]}}